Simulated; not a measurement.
{"series": "Al(Me-amd)I2* (Me-amd is N,N'-dimethylacetamidinate, C4H9N2), on the clean faces of conductors", "what_changes": "the face", "about": "These values are gathered from the members' own records, and the series may have further members that aren't given here. A pair of members is compared in the methods that have both. The methods disagree on it if two put it in opposite orders, each by more than any stated margin, and it's otherwise too close to tell if one is within that margin. Signs are counted likewise. A percentage is null where the mean size is within the margin. Agreement between methods doesn't show that they're right.", "quantities": [{"quantity": "the energy of Al(Me-amd)I2(g) → Al(Me-amd)I2*, in eV", "methods_and_checks": ["Plane-wave PAW DFT. rev-vdW-DF2 made the structures and vibrations, from starts that learned potentials proposed, and r²SCAN+rVV10, optB88-vdW and RPBE are single points on those structures. optB88-vdW is close kin to rev-vdW-DF2, so their agreement shows little, and RPBE has no dispersion, so it binds large fragments too weakly. A star marks what is adsorbed. Each fragment is alone in its cell on a clean face, where a film that grows is crowded and rough. Energies are electronic, with no zero-point energy unless they say so. Against 9 binding energies of H, O and small molecules on Ru, Rh and Ir, derived from measurements, the mean absolute error was 0.33 eV (29% of the mean size) in rev-vdW-DF2, 0.49 (43%) in r²SCAN+rVV10, 0.33 (29%) in optB88-vdW and 0.29 (25%) in RPBE. In rev-vdW-DF2, all of them were too strong. RPBE's error is mostly that of NH₃ and two alkanes, which it binds too weakly or not at all. In rev-vdW-DF2, 7 differences between them of over 0.2 eV (0.61 on average) were 25% off, and 100% had the right sign. So rev-vdW-DF2 missed our pass mark (0.2 eV and 25%, with differences under 50% off and 85% right in sign). Trends between faces are barely tested. No measured case had a halogen, a precursor or a large ligand, or was on Mo or a compound. In all 26 whole reactions that were checked against tabulated enthalpies (of metal halides, carbonyls and RuO₄), all four methods put the way from the gaseous precursor to the film too far uphill, by a mean 1.6 to 1.9 eV a molecule (47% to 57% of the mean size). Their spread doesn't show this error, and how it's shared among the steps is unknown."], "members": [{"member": "Al₃Sc(111)", "note": "In DFT 2 of its 5 starts didn't stay whole, and the lowest of those became Al(Me-amd)I* + I*, so this minimum may be a high and short-lived one, whose energy is no guide to how strongly the face binds it.", "rev-vdW-DF2": -2.06, "r²SCAN+rVV10": -2.07, "optB88-vdW": -2.13, "RPBE": -0.31}, {"member": "CoAl(110)", "rev-vdW-DF2": -3.51, "r²SCAN+rVV10": -3.85, "optB88-vdW": -3.37, "RPBE": -1.73}, {"member": "IrAl(110)", "note": "In DFT 3 of its 5 starts didn't stay whole, and the lowest of those became Al(Me-amd)* + 2 I*, so this minimum may be a high and short-lived one, whose energy is no guide to how strongly the face binds it.", "rev-vdW-DF2": -2.59, "r²SCAN+rVV10": -2.92, "optB88-vdW": -2.59, "RPBE": -0.53}, {"member": "NiAl(100)", "note": "It is 0.58 eV higher in rev-vdW-DF2 in the lowest pose found with no bond past the usual limit.", "rev-vdW-DF2": -3.68, "r²SCAN+rVV10": -3.81, "optB88-vdW": -3.82, "RPBE": -1.42}, {"member": "NiAl(110)", "note": "In DFT 2 of its 5 starts didn't stay whole, and the lowest of those became Al(Me-amd)I* + I*, so this minimum may be a high and short-lived one, whose energy is no guide to how strongly the face binds it.", "rev-vdW-DF2": -1.76, "r²SCAN+rVV10": -1.91, "optB88-vdW": -1.83, "RPBE": 0.22}, {"member": "Ni₂Al₃(10-11)", "note": "In DFT 1 of its 2 starts didn't stay whole, and the lowest of those became Al(Me-amd)* + 2 I*, so this minimum may be a high and short-lived one, whose energy is no guide to how strongly the face binds it.", "rev-vdW-DF2": -2.77, "r²SCAN+rVV10": -2.83, "optB88-vdW": -2.88, "RPBE": -0.73}, {"member": "η₂-CuAl(001)", "rev-vdW-DF2": -2.74, "r²SCAN+rVV10": -2.75, "optB88-vdW": -2.93, "RPBE": -0.66}, {"member": "θ-CuAl₂(001)", "rev-vdW-DF2": -2.11, "r²SCAN+rVV10": -2.31, "optB88-vdW": -2.15, "RPBE": -0.05}, {"member": "θ-CuAl₂(101)", "rev-vdW-DF2": -1.74, "r²SCAN+rVV10": -1.94, "optB88-vdW": -1.82, "RPBE": -0.08}], "agreement": {"margin": 0.05, "all methods but RPBE": {"on_each_member's_sign": {"agree": 9, "disagree": 0}, "on_each_pair's_order": {"agree": 30, "disagree": 2, "too_close_to_tell": 4}}, "all methods": {"on_each_member's_sign": {"agree": 7, "disagree": 1, "too_close_to_tell": 1}, "on_each_pair's_order": {"agree": 29, "disagree": 4, "too_close_to_tell": 3}}, "r²SCAN+rVV10 against rev-vdW-DF2": {"on_each_member's_sign": {"agree": 9, "disagree": 0}, "on_each_pair's_order": {"agree": 30, "disagree": 2, "too_close_to_tell": 4}, "mean_difference": -0.159, "mean_absolute_difference_as_percent_of_the_mean_size": 6.2, "mean_absolute_difference_in_changes_between_members_as_percent_of_their_mean_size": 17.5}, "optB88-vdW against rev-vdW-DF2": {"on_each_member's_sign": {"agree": 9, "disagree": 0}, "on_each_pair's_order": {"agree": 33, "disagree": 0, "too_close_to_tell": 3}, "mean_difference": -0.0622, "mean_absolute_difference_as_percent_of_the_mean_size": 3.7, "mean_absolute_difference_in_changes_between_members_as_percent_of_their_mean_size": 12.5}, "RPBE against rev-vdW-DF2": {"on_each_member's_sign": {"agree": 7, "disagree": 1, "too_close_to_tell": 1}, "on_each_pair's_order": {"agree": 31, "disagree": 1, "too_close_to_tell": 4}, "mean_difference": 1.96, "mean_absolute_difference_as_percent_of_the_mean_size": 77.0, "mean_absolute_difference_in_changes_between_members_as_percent_of_their_mean_size": 26.8}}}]}